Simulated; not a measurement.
{"formula": "VSe2", "space_group": "Fmm2", "property": "relaxed structure and formation energy", "method": {"name": "r²SCAN+rVV10", "program": "dft", "known_error": "On layered crystals in our tests, it missed measured formation enthalpies by 0.08 eV per atom and volumes by 1.9% on average. Its competing phases and elements may have used any of our builds. Put on one zero, their energies agreed within 0.13 meV per atom in nine of ten, but about one magnetic run in fifty ended in another state."}, "notes": ["A learned potential took the relaxation's first steps, and DFT finished it. No distortion of lower symmetry was looked for, except any that an order of spins or orbitals brings, so the crystal may be unstable against one.", "The hull is built from a list of measured and predicted phases of these elements, in the same method. Most of those were relaxed by a learned potential and then loosely by DFT, which in a few left the potential's cell as it was.", "In our tests the cohesive energies of 22 transition metals missed by 0.4 eV per atom on average, and a compound carries its elements' errors in proportion.", "The formation energy is relative to bcc V and trigonal Se.", "Its gap is called direct or indirect in the zone of the magnetic cell, which is twice as large as the crystal's primitive cell and folds its bands.", "Without a U, the gap in r²SCAN+rVV10 of a compound with moments on an open d shell can be several times too narrow.", "r²SCAN+rVV10 can choose the wrong magnetic order, or give one to a crystal that really has none."], "caution": "Some of these results are doubtful; see the notes after them.", "values": {"formation_energy_eV_per_atom": -0.847, "energy_above_hull_meV_per_atom": 10, "cohesive_energy_eV_per_atom": 4.29, "band_gap_eV": 0.37, "gap_is_direct": false, "least_direct_gap_eV": 0.64, "density_g_per_cm3": 5.56, "volume_Å3_per_atom": 20.8, "magnetic_order": "antiferromagnetic", "kind_of_order_is_decided_in_this_method": true, "net_moment_μB_per_formula_unit": 0.0, "dimensions_of_bonding": 2, "is_polar": true, "nearest_neighbours_Å": {"V–Se": 2.49}, "neighbours": {"V": "6 Se at 2.49 Å and 6 V (4 at 3.33 and 2 at 3.34 Å) [VSe₆ trigonal prism]", "Se": "3 V at 2.49 Å"}, "lowest_mixture_of_other_formulas": [{"formula": "V5Se8", "space_group": "C2/m", "share_of_atoms": 0.747, "formation_energy_eV_per_atom": -0.987, "structure_is_from": "the Materials Project"}, {"formula": "V2Se9", "space_group": "C2/c", "share_of_atoms": 0.253, "formation_energy_eV_per_atom": -0.471, "structure_is_from": "the Materials Project"}], "energy_above_that_mixture_meV_per_atom": 10}, "structure": {"cell": {"a": 3.343, "b": 12.962, "c": 5.76}, "sites": [["V", "4a", 0, 0, 0], ["Se", "8c", 0, 0.122, 0.3338]], "relaxed_in": "r²SCAN+rVV10", "before_relaxation": {"source": "a calculated one from the Alexandria database", "space_group": "Fmm2", "cell": {"a": 3.345, "b": 14.368, "c": 5.791}, "sites": [["V", "4a", 0, 0, 0], ["Se", "8c", 0, 0.1114, 0.3333]]}}, "notes_on_the_results": {"notes": ["In a separate calculation of its elastic constants at 0 K, a strain lowered the structure's energy, so it came out mechanically unstable. These values are for it undistorted.", "Through its 6 Se, V shares edges with 6 V.", "The strongest bonds, judged by their lengths, form layers, and the shortest contact between those is Se–Se at 3.71 Å.", "Another structure of this formula, one built by analogy with a form of TaSe₂, in space group R3m, lies 4 meV per atom below the crystal, which counts as a tie, and has nearly the same volume.", "Another structure of this formula, one from the Materials Project in space group P-3m1, lies 1 meV per atom above the crystal, which counts as a tie, and has nearly the same volume."]}, "run_times": {"relaxation_and_ground_state": ["The learned potential PET-OMat, first guess at the structure, which DFT may not use (3 atoms): 9 s on 4 vCPUs (AMD EPYC).", "r²SCAN+rVV10 single point, 21 runs: from 5 s (3 atoms, 300 k-points, light settings) to 20 s (6 atoms, 384 k-points, spin-polarised, light settings) on 4 vCPUs (AMD EPYC), summing to 4.4 min.", "r²SCAN+rVV10 single point, 3 runs (spin-polarised, light settings): from 11 s (6 atoms, 192 k-points) to 16 s (6 atoms, 384 k-points) on 16 vCPUs (AMD EPYC), summing to 43 s.", "r²SCAN+rVV10 relaxation, 2 runs (3 atoms, spin-polarised): 18 s (300 k-points, 5 steps) and 24 s (240 k-points, 8 steps) on 4 vCPUs (AMD EPYC).", "r²SCAN+rVV10 relaxation, 3 runs (spin-polarised): from 10 s (3 atoms, 588 k-points, 3 steps) to 15 s (6 atoms, 384 k-points, 5 steps) on 16 vCPUs (AMD EPYC), summing to 37 s.", "r²SCAN+rVV10 single point with band energies, 2 runs (6 atoms, 384 k-points, spin-polarised): 13 s (bands at 53 k-points) and 14 s (bands at 181 k-points) on 16 vCPUs (AMD EPYC).", "Together these used 49 vCPU-minutes."]}}